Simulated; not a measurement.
{"formula": "CuInHfSe2S", "space_group": "Cmcm", "property": "Bader charges", "method": {"name": "r²SCAN, with Bader's analysis of the density", "program": "our DFT code", "known_error": "In our tests on over 100 crystals, our DFT code's and VASP's mean charges of an element differed by 0.01 e in the median, and by about 0.3 e at most, in perchlorates, where our DFT code's match a calculation with all the electrons."}, "notes": ["A Bader charge is not an oxidation state: in a salt it's usually smaller, and in an alloy it also counts how the atoms share the space.", "Our own script averages the atoms' charges, and gives any maximum of the density on a bond between two like atoms of a non-metal or metalloid to those atoms.", "The values leave out spin–orbit coupling.", "The remaining notes are on the crystal's structure and ground state.", "r²SCAN puts Cu's and Ag's filled d levels too high, so such a compound's gap is typically 0.6 to 1.1 eV too narrow, and can close."], "structure": {"cell": {"a": 3.787, "b": 14.353, "c": 9.839}, "sites": [["Cu", "4c", 0, 0.4644, 0.25], ["In", "4c", 0, 0.7316, 0.25], ["Hf", "4a", 0, 0, 0], ["Se", "8f", 0, 0.3706, 0.0474], ["S", "4c", 0, 0.0574, 0.25]], "relaxed_in": "r²SCAN", "starting_structure": "a calculated one from the Open Quantum Materials Database"}, "values": {"mean_charges_e": {"Cu": 0.39, "In": 0.74, "Hf": 2.1, "Se": -1.04, "S": -1.15}, "mean_basin_volumes_Å3": {"Cu": 12.8, "In": 26.2, "Hf": 12.9, "Se": 29.4, "S": 22.9}}, "ground_state": {"method": "r²SCAN", "program": "our DFT code", "energy_above_hull_meV_per_atom": 71, "magnetic_order": "none"}, "run_times": {"this_property": ["Our DFT code, r²SCAN single point with Bader charges (12 atoms, 144 k-points): 33 s on 4 vCPUs (AMD EPYC)."]}}